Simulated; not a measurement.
{"formula": "BaRhIrGe2", "space_group": "I-4m2", "property": "Bader charges", "method": {"name": "r²SCAN, with Bader's analysis of the density", "program": "our DFT code", "known_error": "In our tests on over 100 crystals, our DFT code's and VASP's mean charges of an element differed by 0.01 e in the median, and by about 0.3 e at most, in perchlorates, where our DFT code's match a calculation with all the electrons."}, "notes": ["A Bader charge is not an oxidation state: in a salt it's usually smaller, and in an alloy it also counts how the atoms share the space.", "Our own script averages the atoms' charges, and gives any maximum of the density on a bond between two like atoms of a non-metal or metalloid to those atoms.", "Electrons between the atoms, as in an electride, count as an atom's unless the density has a maximum there.", "The values leave out spin–orbit coupling."], "values": {"mean_charges_e": {"Ba": 1.32, "Rh": -0.48, "Ir": -0.85, "Ge": 0.0}, "mean_basin_volumes_Å3": {"Ba": 26.0, "Rh": 19.2, "Ir": 22.4, "Ge": 19.6}}, "structure": {"cell": {"a": 4.188, "c": 12.196}, "sites": [["Ba", "2a", 0, 0, 0], ["Rh", "2c", 0, 0.5, 0.25], ["Ir", "2d", 0, 0.5, 0.75], ["Ge", "4e", 0, 0, 0.3526]], "relaxed_in": "r²SCAN", "starting_structure": "a calculated one from the Open Quantum Materials Database"}, "ground_state": {"method": "r²SCAN", "program": "our DFT code", "energy_above_hull_meV_per_atom": 0, "magnetic_order": "none"}, "run_times": {"this_property": ["Our DFT code, r²SCAN single point with Bader charges (5 atoms, 800 k-points): 24 s on 4 vCPUs (AMD EPYC)."]}}